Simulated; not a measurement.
{"formula": "BaDy2NiO5", "space_group": "Immm", "property": "surface energy and band edges", "of": {"face": "(0 1 1)", "termination": "half a plane of Ba, with O at 0.57 Å beneath it as cut"}, "method": {"name": "r²SCAN+U (U = 2.4 eV on Ni) on a slab, with HSE06 for the band edges that are marked so", "program": "our DFT code", "known_error": "Magnets with a gap are untested, and on ten faces of other crystals ionisation energies were on average 0.8 eV too low in r²SCAN and 0.4 eV off in HSE06, and up to 1.7 and 1.1 too low. No slab in those tests had a U."}, "notes": ["The slab was started in the crystal's magnetic order, and no other was tried at the face.", "The moments are sizes, for each element's outermost atoms, however deep those lie. Each is within a sphere whose radius is about 0.4 of its atom's shortest bond, so a change in that bond at the face changes the value by that alone.", "The cut leaves half of one plane on each side, and a face that ends in a whole plane can have very different values.", "The cut breaks 20.9 Ba–O (2.88 to 2.94 Å) and 8.4 Dy–O (2.24 Å) bonds per nm², for the two new faces together.", "With a U, the d or f electrons at a face may have several states, and no other was sought.", "The band edges leave out the 4f levels of Dy, which may really lie in the gap and set the ionisation energy or the affinity.", "The slab is bare and stoichiometric. A learned potential (PET-OMat) chose its cut and starting positions, from which r²SCAN+U relaxed it, with its middle held. A reconstruction may have been missed.", "The remaining notes are on the crystal's structure and ground state.", "Dy is calculated as trivalent, with its 4f electrons held in the core, so their moment and levels are left out. Its PAW file is pslibrary's, regenerated with an added f projector that was set by agreement with VASP.", "In our tests on oxides of divalent Mn or Ni, the gap in r²SCAN with a U was mostly too narrow, by up to 1.8 eV.", "r²SCAN+U can choose the wrong magnetic order, or give one to a crystal that really has none."], "caution": "Some of these results are doubtful; see the notes after them.", "structure": {"cell": {"a": 3.765, "b": 5.754, "c": 11.338}, "sites": [["Ba", "2a", 0, 0, 0], ["Dy", "4j", 0.5, 0, 0.2971], ["Ni", "2c", 0.5, 0.5, 0], ["O", "2d", 0.5, 0, 0.5], ["O", "8l", 0, 0.2399, 0.3505]], "relaxed_in": "r²SCAN+U (U = 2.4 eV on Ni)", "starting_structure": "a measured one from the Crystallography Open Database", "slab": {"atoms": 54, "thickness_A": 15.4, "surface_cell": {"a": 6.63, "b": 7.53, "gamma": 106.5}}}, "values": {"surface_energy_J_per_m2": 1.21, "ionisation_energy_eV": 2.99, "electron_affinity_eV": 0.3, "ionisation_energy_hse06_eV": 3.56, "electron_affinity_hse06_eV": -0.07, "tensile_surface_stress_averaged_over_directions_N_per_m": 1.6, "outer_atoms_move_out_from_slab_middle_A": {"Ba": -0.21}, "moment_within_spheres_of_topmost_atoms_μB": {"Ni": 1.59}, "their_moment_within_spheres_in_the_crystal_μB": {"Ni": 1.6}}, "ground_state": {"method": "r²SCAN+U", "program": "our DFT code", "energy_above_hull_meV_per_atom": 5, "magnetic_order_without_4f_moments": "antiferromagnetic"}, "notes_on_the_results": {"notes": ["The surface stress isn't converged with thickness: a thinner slab gives 1.2 N/m."]}, "run_times": {"this_property": ["The learned potential PET-OMat, first guess at the structure, which DFT may not use (18 atoms): 12 s on 4 vCPUs (AMD EPYC).", "The learned potential PET-OMat, screening and relaxations of candidate slabs, 5 runs: from 9 s (at most 96 atoms) to 12 min (at most 96 atoms, 11 faces) on 16 vCPUs (AMD EPYC), summing to 21 min.", "Our DFT code, r²SCAN+U relaxation in a fixed cell, 6 runs (spin-polarised, cell with vacuum): from 42 s (36 atoms, 9 k-points, 6 steps) to 4.3 min (108 atoms, 6 k-points, 6 steps) on 16 vCPUs, summing to 11 min.", "Our DFT code, r²SCAN+U single point, 11 runs (spin-polarised): from 12 s (36 atoms, 4 k-points, cell with vacuum) to 2.5 min (162 atoms, 4 k-points, cell with vacuum) on 16 vCPUs, summing to 10 min.", "Our DFT code, r²SCAN+U single point (18 atoms, 60 k-points, spin-polarised): 50 s on 4 vCPUs (Intel Xeon).", "Our DFT code, r²SCAN+U single point with band energies, 3 runs (spin-polarised, cell with vacuum): from 89 s (54 atoms, 12 k-points, bands at 20 k-points) to 6.9 min (162 atoms, 4 k-points, bands at 13 k-points) on 16 vCPUs (AMD EPYC), summing to 12 min.", "Our DFT code, r²SCAN+U single point with band energies (18 atoms, 30 k-points, bands at 1 k-point, spin-polarised): 21 s on 4 vCPUs (Intel Xeon).", "Our DFT code, HSE06 single point with band energies (18 atoms, 30 k-points, bands at 2 k-points, spin-polarised): 2.6 min on 16 vCPUs (AMD EPYC).", "Our DFT code, HSE06 single point, 2 runs (spin-polarised, cell with vacuum): 76 min (72 atoms, 4 k-points) and 3.3 h (108 atoms, 3 k-points) on 32 vCPUs.", "Our DFT code, HSE06 single point (36 atoms, 4 k-points, spin-polarised, cell with vacuum): 23 min on 16 vCPUs (Intel Xeon).", "Together these used 167 vCPU-hours.", "These runs were for 3 cuts of its faces together."]}}